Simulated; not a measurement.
{"formula": "CuV6O15", "space_group": "P1", "property": "Bader charges", "method": {"name": "r²SCAN+U (U = 1 eV on V), with Bader's analysis of the density", "program": "our DFT code", "known_error": "In our tests on over 100 crystals, our DFT code's and VASP's mean charges of an element differed by 0.01 e in the median, and by about 0.3 e at most, in perchlorates, where our DFT code's match a calculation with all the electrons."}, "notes": ["Sites are numbered by element in the order of the structure's list, and are given only where an element's atoms differ by 0.05 e or more.", "A Bader charge is not an oxidation state: in a salt it's usually smaller, and in an alloy it also counts how the atoms share the space.", "Our own script averages the atoms' charges, and gives any maximum of the density on a bond between two like atoms of a non-metal or metalloid to those atoms.", "Electrons between the atoms, as in an electride, count as an atom's unless the density has a maximum there.", "The remaining notes are on the crystal's structure and ground state.", "r²SCAN binds monovalent Cu in oxides too weakly against divalent Cu and the metal, by about 0.1 eV for each Cu atom in our test against measurement. So it makes Cu₂O unstable against CuO and Cu, though the real one is stable.", "r²SCAN+U can choose the wrong magnetic order, or give one to a crystal that really has none."], "caution": "The crystal's structure or ground state is in some doubt; see the notes after the results.", "values": {"mean_charges_e": {"Cu": 1.2, "V": 2.29, "O": -1.0}, "charges_of_unlike_sites_e": {"V1": 2.31, "V2": 2.33, "V3": 2.32, "V4": 2.32, "V5": 2.33, "V6": 2.31, "V7": 2.22, "V8": 2.29, "V9": 2.21, "V10": 2.31, "V11": 2.3, "V12": 2.22, "O1": -0.7, "O2": -0.84, "O3": -1.1, "O4": -1.08, "O5": -1.13, "O6": -1.16, "O7": -0.79, "O8": -0.99, "O9": -0.79, "O10": -1.17, "O11": -1.13, "O12": -1.07, "O13": -1.1, "O14": -0.85, "O15": -0.7, "O16": -0.9, "O17": -0.84, "O18": -1.12, "O19": -1.08, "O20": -1.12, "O21": -1.21, "O22": -0.91, "O23": -0.95, "O24": -0.89, "O25": -1.2, "O26": -1.12, "O27": -1.04, "O28": -1.12, "O29": -0.84, "O30": -0.9}, "mean_basin_volumes_Å3": {"Cu": 12.3, "V": 6.8, "O": 13.7}}, "structure": {"cell": {"a": 7.244, "b": 7.709, "c": 10.017, "alpha": 105.09, "beta": 90.52, "gamma": 103.3}, "sites": [["Cu", "1a", -0.0243, -0.0185, 0.0001], ["Cu", "1a", 0.5966, 0.9234, 0.2642], ["V", "1a", 0.1227, 0.2802, 0.5391], ["V", "1a", 0.1427, 0.3828, 0.2264], ["V", "1a", 0.235, 0.7302, 0.509], ["V", "1a", 0.3454, 0.1726, 0.7544], ["V", "1a", 0.4337, 0.5222, 0.0377], ["V", "1a", 0.4582, 0.628, 0.7273], ["V", "1a", 0.6237, 0.2895, 0.5471], ["V", "1a", 0.6483, 0.3645, 0.2226], ["V", "1a", 0.7278, 0.715, 0.4994], ["V", "1a", 0.8467, 0.1635, 0.7506], ["V", "1a", 0.9299, 0.5432, 0.0404], ["V", "1a", 0.9582, 0.6185, 0.72], ["O", "1a", 0.0621, 0.0851, 0.4314], ["O", "1a", 0.0665, 0.1607, 0.17], ["O", "1a", 0.1083, 0.2189, 0.7178], ["O", "1a", 0.1609, 0.4345, 0.4097], ["O", "1a", 0.1712, 0.487, 0.0666], ["O", "1a", 0.2048, 0.5838, 0.686], ["O", "1a", 0.2542, 0.7625, 0.3585], ["O", "1a", 0.2906, 0.9553, 0.6354], ["O", "1a", 0.3265, 0.1452, 0.9066], ["O", "1a", 0.3758, 0.3208, 0.5827], ["O", "1a", 0.4058, 0.4177, 0.198], ["O", "1a", 0.4214, 0.4724, 0.8558], ["O", "1a", 0.4685, 0.6933, 0.5502], ["O", "1a", 0.5079, 0.7446, 0.0944], ["O", "1a", 0.5185, 0.8217, 0.8367], ["O", "1a", 0.5858, 0.0888, 0.4333], ["O", "1a", 0.6155, 0.1425, 0.1815], ["O", "1a", 0.6088, 0.2199, 0.7238], ["O", "1a", 0.6591, 0.4337, 0.4056], ["O", "1a", 0.6651, 0.4535, 0.0553], ["O", "1a", 0.6888, 0.5712, 0.6705], ["O", "1a", 0.712, 0.7639, 0.3509], ["O", "1a", 0.7923, 0.9524, 0.6371], ["O", "1a", 0.8641, 0.1361, 0.9075], ["O", "1a", 0.8918, 0.3346, 0.5944], ["O", "1a", 0.9137, 0.4528, 0.2107], ["O", "1a", 0.9215, 0.4799, 0.862], ["O", "1a", 0.9798, 0.6888, 0.5429], ["O", "1a", 0.9624, 0.7658, 0.0838], ["O", "1a", 0.9973, 0.8204, 0.8319]], "relaxed_in": "r²SCAN+U (U = 1 eV on V)", "starting_structure": "a calculated one from the Materials Project"}, "ground_state": {"method": "r²SCAN+U", "program": "our DFT code", "energy_above_hull_meV_per_atom": 17, "magnetic_order": "ferrimagnetic", "kind_of_order_is_decided_in_this_method": false}, "notes_on_the_results": {"notes": ["The remaining notes are on the crystal's structure and ground state.", "The crystal's relaxation moved far from the starting structure.", "The magnetic order is undecided, since the lowest states are too close to rank with confidence.", "The ground state's Fermi level lies less than 0.1 eV below a gap of about 0.4 eV, with 1 hole between them for every 44 atoms.", "The crystal comes out as a metal with its U, which suits insulators: a U favours moments, and an order of charges or orbitals that would open a gap can be missed."]}, "run_times": {"this_property": ["Our DFT code, r²SCAN+U single point with Bader charges (44 atoms, 196 k-points, spin-polarised): 7.7 min on 32 vCPUs (AMD EPYC)."]}}